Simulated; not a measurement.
{"formula": "CrPO4", "space_group": "Pnma", "property": "magnetic ordering temperature, exchange couplings and magnons", "method": {"name": "r²SCAN+U (U = 1 eV on Cr) fit to collinear orders' energies, with a classical Monte Carlo", "program": "The DFT code and UppASD 6.0.2", "known_error": "On oxides and fluorides with a U it was mostly too low, and came within a quarter of the measured ordering temperature for 7 of 9 in our first test but only 1 of 11 in a second, where it gave 0.1 to 2 times the measured one, and it was far too high for a ferromagnetic iodide."}, "notes": ["The couplings are from the energies of collinear orders, with the relaxed crystal held. 15 runs were made, in cells of up to 48 atoms. The k-meshes have 18 to 36 points.", "The magnons are from linear spin-wave theory without anisotropy.", "The Curie–Weiss temperature is much rougher than an ordering temperature, and can have the wrong sign where couplings compete.", "A coupling's neighbours are the number of such pairs that an atom of its first site has, on average.", "With the same couplings, quantum spins S would have mean-field and Curie–Weiss temperatures (S + 1)/S times as large as these classical ones.", "With a U the couplings and magnons may still be too strong. Classical spins order too low, which can hide that in the temperature.", "The remaining notes are on the crystal's structure and ground state.", "In our tests on oxides, the gap in r²SCAN with a U missed measured ones by 0.5 eV on average, and was about as often too wide as too narrow.", "r²SCAN+U can choose the wrong magnetic order, or give one to a crystal that really has none."], "values": {"neel_temperature_K": 11, "mean_field_temperature_K": 16, "curie_weiss_temperature_K": -6.4, "model_keeps_the_order": true, "magnon_bandwidth_meV": 3.2, "fastest_magnon_speed_km_per_s": 1.2, "slowest_magnon_speed_km_per_s": 0.68, "mean_spins_with_what_they_induce_μB": {"Cr": 3.0}, "chief_couplings": [{"pair": "Cr–Cr", "distance_Å": 3.14, "neighbours": 2, "spins": "opposed", "J_meV": -1.38}, {"pair": "Cr–Cr", "distance_Å": 4.67, "neighbours": 2, "spins": "parallel", "J_meV": -0.1}, {"pair": "Cr–Cr", "distance_Å": 4.9, "neighbours": 4, "spins": "opposed", "J_meV": 0.13}, {"pair": "Cr–Cr", "distance_Å": 5.63, "neighbours": 4, "spins": "opposed", "J_meV": -0.16}, {"pair": "Cr–Cr", "distance_Å": 5.82, "neighbours": 4, "spins": "parallel", "J_meV": 0.26}, {"pair": "Cr–Cr", "distance_Å": 5.82, "neighbours": 4, "spins": "parallel", "J_meV": 0.12}, {"pair": "Cr–Cr", "distance_Å": 6.28, "neighbours": 2, "spins": "parallel", "J_meV": -0.04}]}, "measured": ["Measured on CrPO4 (β, CrVO4 type, Cmcm): Néel temperature 22 K."], "structure": {"cell": {"a": 8.623, "b": 6.275, "c": 4.674}, "sites": [["Cr", "4a", 0, 0, 0], ["P", "4c", 0.1767, 0.25, 0.4776], ["O", "4c", 0.1183, 0.25, 0.7962], ["O", "4c", 0.3587, 0.25, 0.4419], ["O", "8d", 0.1228, 0.0468, 0.3364]], "relaxed_in": "r²SCAN+U (U = 1 eV on Cr)", "starting_structure": "a calculated one from the Alexandria database"}, "ground_state": {"method": "r²SCAN+U", "program": "dft", "energy_above_hull_meV_per_atom": 13, "magnetic_order": "antiferromagnetic"}, "notes_on_the_results": {"notes": ["They are fitted to E = −Σ J e·e over pairs of unit vectors, so a positive J favours parallel spins. There are 7 couplings, out to 6.3 Å, which take in those of longer bonds. The fit misses the energies by 0.00 meV per spin, where those energies span 5.0 meV per spin.", "All of one atom's couplings add up to: Cr +4.17 meV. In such a sum each counts as positive where it favours this order. In the model, parallel spins lie 2.9 meV per spin above this order, with the structure held.", "In the model this order is stable against every small turn, so no spiral, canting or other order lies lower.", "The remaining notes are on the crystal's structure and ground state.", "The crystal lies 13 meV per atom above another structure of this formula, a measured one (COD 1544344) in space group Imma."]}, "run_times": {"this_property": ["r²SCAN+U single point, 4 runs (24 atoms, 36 k-points, spin-polarised): 11 to 17 s each on 4 vCPUs (AMD EPYC), summing to 55 s.", "r²SCAN+U single point, 11 runs (48 atoms, spin-polarised): from 12 s (3×3×3 k-mesh) to 19 s (24 k-points) on 16 vCPUs (AMD EPYC), summing to 2.7 min.", "UppASD, classical Heisenberg Monte Carlo temperature scan with the model's ground state and spin waves (4 spins and 44 couplings per cell, supercells of some thousands of spins): 25 s on 16 vCPUs (AMD EPYC).", "Together these used 54 vCPU-minutes."]}}